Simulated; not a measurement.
{"material": "amorphous SiO₂/largely crystalline HfO₂ with an oxide layer of 75% Al and 25% P", "family": "dipole layers between amorphous silica and largely crystalline hafnia", "design": {"dopant": "Al", "codopant": "P", "share": 25}, "added_cations_1e14_per_cm2": {"Al": 5.44, "P": 1.81}, "method": "Learned potentials made this structure. NEP89 quenched the two films, and PET-MAD relaxed them, and then, with every mass set to 25 u, melted the middle of the stack at 5000 K, held it at 3200 K for 4.5 ps, cooled it to 1400 K in 9 ps and then to 100 K, and relaxed it. r²SCAN at 500 eV (PAW, Γ point, dipole correction) then relaxed it for up to 12 steps, towards 0.12 eV/Å. Atoms tagged 0 stayed where the potentials put them, and those tagged 2 moved as one body. The undoped stacks' and crystalline oxides' values were calculated beforehand in the DFT code, with the same PAW files. A threshold shift is the vacuum step of a blank, which is the same stack with a layer of HfO₂, less this stack's. In trials with P alone, no chain of bonds joined the silica to the hafnia in 3 of 16 cells. The shift of such a cell is that of two separate faces with the oxide between them, and not of a bonded gate stack.", "check_against_measurements": "This method missed its check: for six elements, differences between mean shifts were 0.32 V off, where 0.25 was allowed and predicting no change gives 0.44. That supports a large change's direction, and not its size. The other quantities are unchecked. Measured with Al alone, in other stacks: +40 mV for each 10¹⁴/cm² (Suarez-Segovia et al., IEEE Electron Device Letters), and +0.12 V for 0.56 nm of its oxide (Zheng et al., IEEE Transactions on Electron Devices, 2022). No measured shift was compared for P.", "limits": "There is no silicon channel, gate metal or fixed charge, and the layer was put at the interface by hand. The potentials have no explicit long-range electrostatics. PET-MAD's energies favour large dipoles more than r²SCAN's do, so it probably exaggerates differences between layers. The slab's free faces can set its gap. The melt's height is fixed by an assumed volume for each oxide, which the added thickness mostly repeats.", "note": "This is one small glass. Its step scatters from glass to glass by 0.6 to 1.2 V, depending on the layer, so only the mean of many is a prediction. A state's shares are as the DFT code divides it among the atoms, and another division would give other shares.", "zero_of_the_shifts": "The blank only adds HfO₂ to HfO₂, which should shift nothing, yet its vacuum step lies 0.26 ± 0.05 V from that of the stack with no layer, for an unknown cause. So the zero of these shifts is unsure by about that much, and those from the blank were mostly more negative than the measured ones.", "threshold_shift_of_all_cells_V": {"mean": 0.041, "standard_error": 0.094, "cells": 127, "mean_from_the_stack_with_no_layer": 0.302}, "r2SCAN": {"vacuum_step_hafnia_less_silica_eV": -2.252, "slab_gap_eV": 3.934, "highest_filled_state_shares": {"O": 0.93, "Si": 0.0, "Hf": 0.05, "Al": 0.01, "P": 0.0}, "lowest_empty_state_shares": {"O": 0.39, "Si": 0.0, "Hf": 0.61, "Al": 0.0, "P": 0.0}, "threshold_shift_V": 1.367, "largest_force_left_eV_per_angstrom": 0.065, "dopants": {"Al": {"effective_coordination_number": 3.98, "oxygen_bond_angstrom": 1.783, "share_of_its_oxygens_on_Si": 0.06, "share_of_its_oxygens_on_Hf": 0.72}, "P": {"effective_coordination_number": 3.91, "oxygen_bond_angstrom": 1.541, "share_of_its_oxygens_on_Si": 0.0, "share_of_its_oxygens_on_Hf": 0.88}}, "Si_O_Si_bridges": 47, "oxygens_on_one_Si": 2, "O_O_bonds": 0}, "structure_from_the_learned_potentials": {"cell_angstrom": [10.5, 10.5, 29.0], "elements": "O Si O O O O Si O O O Si O O Si O O Si Si Si O O Si O O O Si Si O Si O O O Si O O Si Si O O Si O Si O Si O O O O Si Si O O Si O O Si O O Si O O O O O O O Si O O O Si O O O Hf O O O O O Hf O O Hf O O Hf O O O Hf O O O Hf O O O Hf O Hf O O O O O O O O O O O Hf O O Hf Hf Hf O O Hf O O Hf Hf Hf Hf Hf Hf Hf O O O Hf Hf Hf O O O O O O Hf O O Al O P P O O O O O Al Al O O O O Al O O Al O Al", "tags": "0100100010110011011101001011001101001001100010000001001000010111011011111122122211121122122121122121112221121222221121222221212221111111211112121111111111111111111111", "positions_angstrom": [[7.891, 5.193, 6.387], [9.368, 1.768, 10.443], [6.822, 0.282, 8.116], [1.609, 0.13, 8.067], [1.931, 1.47, 10.315], [0.536, 1.276, 5.945], [8.693, 3.921, 7.051], [8.406, 7.182, 8.088], [3.276, 9.317, 11.818], [0.491, 7.145, 7.98], [8.947, 4.629, 10.189], [7.835, 1.773, 9.924], [2.058, 3.404, 5.437], [9.74, 7.282, 9.026], [9.737, 6.073, 10.15], [6.987, 8.82, 10.004], [4.563, 2.6, 8.325], [2.22, 8.186, 11.404], [3.822, 5.912, 11.258], [7.532, 4.852, 10.963], [5.439, 8.671, 7.82], [9.853, 9.327, 11.274], [3.94, 5.146, 5.298], [1.858, 6.798, 5.707], [4.99, 5.088, 11.989], [4.308, 0.776, 5.996], [6.597, 5.457, 12.147], [0.753, 8.728, 11.872], [6.03, 9.64, 8.97], [7.02, 7.79, 5.914], [5.91, 9.598, 12.23], [4.16, 1.19, 11.92], [7.302, 1.797, 8.382], [9.787, 8.715, 9.765], [4.41, 7.724, 5.552], [0.564, 7.515, 6.384], [7.029, 8.568, 11.617], [9.622, 7.086, 5.756], [4.414, 2.258, 5.248], [3.191, 2.203, 11.076], [9.706, 0.449, 11.316], [1.221, 1.483, 8.869], [6.127, 2.892, 8.423], [3.434, 6.524, 6.034], [1.95, 2.265, 15.154], [3.928, 3.719, 7.371], [5.436, 10.142, 5.639], [4.317, 1.161, 7.588], [8.194, 6.815, 6.507], [3.628, 3.622, 5.782], [8.135, 2.38, 7.098], [5.106, 6.663, 15.342], [0.884, 2.815, 6.366], [3.536, 6.479, 7.644], [10.137, 1.505, 9.052], [1.424, 10.497, 6.445], [8.848, 4.271, 8.611], [2.868, 0.084, 5.709], [5.616, 8.594, 6.203], [9.659, 3.326, 10.92], [0.703, 9.109, 6.126], [6.703, 7.07, 12.107], [2.784, 6.82, 12.156], [4.857, 10.254, 9.891], [10.112, 3.799, 6.277], [4.033, 2.762, 9.824], [3.252, 6.722, 9.193], [1.507, 2.741, 7.882], [4.576, 6.965, 10.17], [8.558, 8.824, 12.127], [4.578, 10.191, 11.493], [2.239, 7.892, 9.776], [0.266, 4.415, 16.325], [10.486, 2.994, 18.439], [10.131, 0.662, 22.223], [8.384, 10.046, 21.936], [6.932, 8.847, 19.423], [6.632, 9.724, 23.748], [8.382, 7.322, 21.744], [8.379, 2.072, 21.736], [0.023, 8.331, 16.184], [2.479, 2.886, 17.542], [6.925, 4.976, 16.863], [4.881, 8.576, 23.325], [4.848, 6.765, 17.831], [10.187, 1.539, 16.124], [1.38, 8.578, 23.328], [1.38, 4.799, 21.938], [0.682, 9.74, 15.059], [4.88, 10.046, 21.933], [8.38, 3.323, 23.322], [2.902, 3.444, 19.883], [8.382, 4.797, 21.936], [9.056, 6.753, 17.823], [8.514, 7.621, 19.612], [3.132, 2.031, 23.692], [3.136, 7.282, 23.701], [1.3, 5.652, 18.533], [6.631, 5.911, 22.227], [3.172, 0.866, 19.897], [1.263, 7.452, 19.603], [4.676, 3.293, 15.566], [4.879, 4.798, 21.937], [6.628, 7.283, 23.696], [6.63, 2.031, 23.69], [5.458, 1.395, 17.874], [6.111, 8.636, 16.558], [4.877, 7.323, 21.741], [8.274, 0.968, 18.098], [4.879, 2.072, 21.736], [10.127, 2.03, 23.695], [1.38, 10.047, 21.935], [3.13, 0.662, 22.221], [1.378, 7.325, 21.746], [2.887, 8.59, 19.701], [8.455, 2.148, 19.66], [8.382, 8.575, 23.327], [3.18, 4.828, 18.447], [3.13, 9.724, 23.748], [1.377, 2.074, 21.738], [4.879, 3.323, 23.322], [10.132, 9.722, 23.752], [10.128, 7.28, 23.704], [4.829, 7.781, 19.677], [10.13, 5.913, 22.23], [1.466, 1.965, 19.57], [1.379, 3.325, 23.324], [6.633, 0.66, 22.22], [3.13, 5.913, 22.229], [5.871, 4.797, 15.276], [9.948, 5.981, 20.142], [5.131, 4.05, 18.797], [6.628, 1.275, 20.127], [9.88, 5.027, 18.331], [6.533, 10.188, 17.927], [4.782, 2.161, 19.559], [6.63, 4.471, 23.75], [4.746, 9.514, 18.603], [0.382, 1.833, 13.268], [1.056, 0.485, 18.122], [3.363, 6.16, 20.015], [10.13, 4.47, 23.752], [2.83, 9.779, 17.829], [3.129, 4.471, 23.752], [0.582, 6.622, 15.299], [1.579, 3.054, 13.461], [10.159, 8.612, 19.848], [4.911, 7.663, 16.483], [1.313, 5.303, 15.483], [9.078, 9.397, 16.992], [10.128, 1.163, 20.198], [3.576, 8.354, 16.407], [2.671, 3.266, 12.144], [1.426, 4.684, 14.104], [0.609, 0.938, 14.7], [9.838, 0.414, 17.458], [2.878, 5.328, 10.023], [6.942, 4.858, 13.608], [1.289, 8.326, 17.663], [6.62, 6.241, 19.897], [0.845, 2.746, 16.731], [2.608, 5.328, 16.281], [8.117, 4.047, 19.065], [3.493, 2.171, 16.144], [3.432, 0.491, 16.462], [6.626, 4.976, 18.586]]}, "structure_after_r2SCAN": {"cell_angstrom": [10.5, 10.5, 29.0], "elements": "O Si O O O O Si O O O Si O O Si O O Si Si Si O O Si O O O Si Si O Si O O O Si O O Si Si O O Si O Si O Si O O O O Si Si O O Si O O Si O O Si O O O O O O O Si O O O Si O O O Hf O O O O O Hf O O Hf O O Hf O O O Hf O O O Hf O O O Hf O Hf O O O O O O O O O O O Hf O O Hf Hf Hf O O Hf O O Hf Hf Hf Hf Hf Hf Hf O O O Hf Hf Hf O O O O O O Hf O O Al O P P O O O O O Al Al O O O O Al O O Al O Al", "tags": "0100100010110011011101001011001101001001100010000001001000010111011011111122122211121122122121122121112221121222221121222221212221111111211112121111111111111111111111", "positions_angstrom": [[7.891, 5.193, 6.387], [9.371, 1.786, 10.447], [6.822, 0.282, 8.116], [1.609, 0.13, 8.067], [1.924, 1.499, 10.324], [0.536, 1.276, 5.945], [8.693, 3.921, 7.051], [8.406, 7.182, 8.088], [3.271, 9.353, 11.823], [0.491, 7.145, 7.98], [8.945, 4.648, 10.172], [7.838, 1.771, 9.928], [2.058, 3.404, 5.437], [9.74, 7.282, 9.026], [9.745, 6.083, 10.154], [7.006, 8.852, 9.999], [4.563, 2.6, 8.325], [2.232, 8.207, 11.403], [3.841, 5.937, 11.25], [7.512, 4.881, 10.907], [5.439, 8.671, 7.82], [9.863, 9.342, 11.266], [3.94, 5.146, 5.298], [1.858, 6.798, 5.707], [5.009, 5.129, 12.009], [4.308, 0.776, 5.996], [6.619, 5.516, 12.091], [0.755, 8.731, 11.87], [6.03, 9.64, 8.97], [7.02, 7.79, 5.914], [5.911, 9.654, 12.228], [4.144, 1.228, 11.918], [7.302, 1.797, 8.382], [9.786, 8.72, 9.765], [4.41, 7.724, 5.552], [0.564, 7.515, 6.384], [7.028, 8.627, 11.607], [9.622, 7.086, 5.756], [4.414, 2.258, 5.248], [3.182, 2.244, 11.068], [9.737, 0.468, 11.328], [1.221, 1.483, 8.869], [6.127, 2.892, 8.423], [3.434, 6.524, 6.034], [1.877, 2.626, 15.031], [3.928, 3.719, 7.371], [5.436, 10.142, 5.639], [4.317, 1.161, 7.588], [8.194, 6.815, 6.507], [3.628, 3.622, 5.782], [8.135, 2.38, 7.098], [5.208, 7.062, 15.148], [0.884, 2.815, 6.366], [3.536, 6.479, 7.644], [10.138, 1.507, 9.058], [1.424, 10.497, 6.445], [8.848, 4.271, 8.611], [2.868, 0.084, 5.709], [5.616, 8.594, 6.203], [9.652, 3.351, 10.905], [0.703, 9.109, 6.126], [6.691, 7.124, 12.056], [2.818, 6.853, 12.158], [4.853, 10.255, 9.89], [10.112, 3.799, 6.277], [4.035, 2.779, 9.82], [3.262, 6.735, 9.188], [1.507, 2.741, 7.882], [4.594, 6.974, 10.156], [8.556, 8.866, 12.122], [4.568, 10.229, 11.49], [2.258, 7.912, 9.776], [0.293, 4.839, 16.175], [10.512, 3.444, 18.294], [10.211, 1.182, 22.018], [8.463, 10.566, 21.732], [6.961, 9.318, 19.284], [6.711, 10.244, 23.543], [8.462, 7.842, 21.539], [8.458, 2.592, 21.532], [-0.143, 8.596, 16.173], [2.472, 3.305, 17.376], [7.006, 5.414, 16.714], [4.96, 9.096, 23.12], [4.929, 7.214, 17.633], [10.123, 1.967, 16.037], [1.459, 9.098, 23.124], [1.459, 5.319, 21.734], [0.376, 10.116, 15.073], [4.96, 10.567, 21.729], [8.46, 3.843, 23.118], [2.97, 3.898, 19.678], [8.461, 5.317, 21.732], [9.207, 7.208, 17.54], [8.626, 8.168, 19.36], [3.211, 2.551, 23.488], [3.215, 7.802, 23.496], [1.366, 6.06, 18.386], [6.71, 6.431, 22.023], [3.259, 1.332, 19.735], [1.365, 7.892, 19.407], [4.649, 3.736, 15.478], [4.958, 5.319, 21.733], [6.707, 7.803, 23.491], [6.709, 2.551, 23.486], [5.547, 1.826, 17.694], [6.191, 9.062, 16.346], [4.956, 7.843, 21.536], [8.303, 1.472, 17.907], [4.958, 2.592, 21.532], [10.206, 2.55, 23.491], [1.46, 10.568, 21.731], [3.21, 1.182, 22.017], [1.457, 7.845, 21.542], [2.962, 9.055, 19.463], [8.538, 2.632, 19.457], [8.462, 9.095, 23.122], [3.238, 5.262, 18.252], [3.209, 10.244, 23.544], [1.456, 2.595, 21.534], [4.959, 3.843, 23.118], [10.212, 10.242, 23.547], [10.207, 7.8, 23.5], [4.923, 8.259, 19.461], [10.21, 6.433, 22.026], [1.558, 2.397, 19.368], [1.458, 3.846, 23.12], [6.712, 1.18, 22.016], [3.209, 6.434, 22.025], [5.916, 5.164, 15.163], [9.992, 6.496, 19.921], [5.205, 4.512, 18.638], [6.711, 1.765, 19.948], [9.942, 5.456, 18.157], [6.631, 10.616, 17.727], [4.872, 2.608, 19.352], [6.709, 4.992, 23.546], [4.816, 9.956, 18.351], [0.262, 2.177, 13.177], [1.123, 0.912, 17.922], [3.421, 6.637, 19.812], [10.209, 4.991, 23.548], [2.894, 10.162, 17.566], [3.208, 4.992, 23.548], [0.628, 7.042, 15.13], [1.504, 3.358, 13.341], [10.271, 9.091, 19.689], [4.995, 8.082, 16.269], [1.332, 5.704, 15.296], [9.006, 9.751, 17.182], [10.198, 1.607, 19.986], [3.649, 8.758, 16.174], [2.686, 3.361, 12.098], [1.406, 5.021, 13.943], [0.448, 1.291, 14.61], [9.874, 0.8, 17.364], [2.887, 5.348, 10.03], [7.038, 4.998, 13.564], [1.301, 8.723, 17.463], [6.706, 6.732, 19.691], [0.828, 3.151, 16.576], [2.633, 5.74, 16.084], [8.18, 4.542, 18.924], [3.456, 2.595, 15.967], [3.484, 0.92, 16.256], [6.686, 5.439, 18.43]]}, "run_times": ["melt and quench of 2 cells with the learned potential PET-MAD, 64 runs (166 atoms): 2,057 to 5,194 s each on 4 vCPUs (AMD EPYC, Intel Xeon).", "r²SCAN relaxation, 127 runs (166 atoms): 99 to 726 s each on 16 vCPUs (AMD EPYC, Intel Xeon).", "HSE06 single point, 4 runs (166 atoms): 439 to 823 s each on 16 vCPUs (AMD EPYC, Intel Xeon)."]}